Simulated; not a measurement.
{"formula": "C14H11O4Rb", "space_group": "C2/c", "property": "Bader charges", "method": {"name": "r²SCAN+rVV10, with Bader's analysis of the density", "program": "our DFT code", "known_error": "In our tests on over 100 crystals, our DFT code's and VASP's mean charges of an element differed by 0.01 e in the median, and by about 0.3 e at most, in perchlorates, where our DFT code's match a calculation with all the electrons."}, "notes": ["Sites are numbered by element in the order of the structure's list, and are given only where an element's atoms differ by 0.05 e or more.", "A Bader charge is not an oxidation state: in a salt it's usually smaller, and in an alloy it also counts how the atoms share the space.", "Our own script averages the atoms' charges, and gives any maximum of the density on a bond between two like atoms of a non-metal or metalloid to those atoms.", "The remaining notes are on the crystal's structure and ground state.", "The gap in r²SCAN+rVV10 is typically 20 to 30% too narrow, by our tests."], "values": {"mean_charges_e": {"Rb": 0.91, "H": 0.11, "C": 0.21, "O": -1.27}, "charges_of_unlike_sites_e": {"H1": 0.64, "H2": 0.11, "H3": 0.08, "H4": 0.04, "H5": 0.04, "H6": 0.04, "C1": 1.68, "C2": -0.02, "C3": -0.03, "C4": -0.04, "C5": -0.04, "C6": -0.03, "C7": -0.05}, "mean_basin_volumes_Å3": {"Rb": 26.2, "H": 6.0, "C": 10.2, "O": 17.2}}, "structure": {"cell": {"a": 28.891, "b": 3.753, "c": 11.281, "beta": 94.77}, "sites": [["Rb", "4e", 0, 0.4012, 0.25], ["H", "4a", 0, 0, 0], ["H", "8f", 0.1034, 0.0108, 0.7165], ["H", "8f", 0.1377, 0.3988, 0.8803], ["H", "8f", 0.183, 0.1144, 0.302], ["H", "8f", 0.218, 0.4677, 0.4668], ["H", "8f", 0.2406, 0.3856, 0.1777], ["C", "8f", 0.0687, 0.1028, 0.9858], ["C", "8f", 0.1159, 0.1843, 0.0423], ["C", "8f", 0.1284, 0.1079, 0.1617], ["C", "8f", 0.1483, 0.3377, 0.9724], ["C", "8f", 0.1733, 0.1793, 0.2096], ["C", "8f", 0.1929, 0.4116, 0.021], ["C", "8f", 0.2056, 0.3306, 0.1397], ["O", "8f", 0.0376, 0.0062, 0.0563], ["O", "8f", 0.0602, 0.1295, 0.8766]], "relaxed_in": "r²SCAN+rVV10", "starting_structure": "a measured one from the Crystallography Open Database"}, "ground_state": {"method": "r²SCAN+rVV10", "program": "our DFT code", "energy_above_hull_meV_per_atom": 145, "magnetic_order": "none"}, "notes_on_the_results": {"notes": ["The remaining notes are on the crystal's structure and ground state.", "Its volume ends 5% smaller than in the measured structure from which it began. The calculation leaves out thermal and zero-point expansion."]}, "run_times": {"this_property": ["Our DFT code, r²SCAN+rVV10 single point with Bader charges (60 atoms, 80 k-points): 33 s on 16 vCPUs (AMD EPYC)."]}}